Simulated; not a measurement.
{"molecule": "WF6(SMe2)", "what": "How (dimethyl sulfide)hexafluorotungsten ionises, takes up an electron and breaks into ions, in the gas", "formula": "C2H6F6SW", "ligands": {"SMe2": "dimethyl sulfide"}, "about": "Each species is calculated as one molecule in vacuum, in its lowest form found. Molecules are chosen to fill series, and some have never been made.", "series": ["The ions of WF6L (L neutral), in the gas", "Ions by the loss of F from WF6L (L neutral), in the gas", "Ions by the loss of L from WF6L (L neutral), in the gas"], "method": {"program": "PySCF 2.15.1, with density fitting. Our own code converges most of its orbitals, by direct minimisation, moves the atoms, and does some of its sums in a faster order.", "structures": "Relaxed in ωB97X-D3(BJ) and def2-TZVP (def2-SVP on C and H past 12 atoms), with core potentials beyond Kr, and with diffuse s and p functions for an anion. Differences of its forces gave the harmonic vibrations. Hirshfeld's charges and spins rest on spherical, spin-restricted Hartree–Fock atoms in their ground configurations, with fractional fillings.", "search": "A neutral's shapes, conformers and spins were searched with the learned potential OrbMol-v2, and then with DFT. Each ion was relaxed in its likely spins, first in def2-SVP, from the neutral's structure, from forms that the potential proposed and, with up to 8 atoms, from stretched and bent ones. It's the lowest form that any start reached, even if its bonds changed. Other isomers weren't searched for, and may lie lower. DFT then also relaxed WF5(SMe2)⁻ from the potential's forms with an S–C bond of the dimethyl sulfide broken. Whatever its spin, such a further form is given only if, with the shared terms, it's over 0.05 eV below the first in ωB97M-V, and below it in another functional too.", "energies": "Differences of single points on those structures, with all electrons and scalar relativity (X2C), in x2c-TZVPPall with diffuse s, p and d functions (on H, x2c-TZVPall with a diffuse s). Each electronic state is the lowest found in ωB97X-D3(BJ), and the other methods start from it. Open shells are unrestricted, and so is a singlet where that was found to lower it. The main method is ωB97M-V, whose VV10 term is added after convergence, and B2GP-PLYP is a double hybrid. Each species has the spin that is lowest in ωB97M-V, unless all three other functionals put another lower. PBE0, and r²SCAN more so, tend to spread a hole or an extra electron too widely, which makes such ions too stable. An anion counts only if it holds its electron, in ωB97M-V and at its own structure, since the energy of one that doesn't depends on the basis.", "shared_terms": "Every method's value includes the same spin–orbit shift, from two-component X2C with Boettger's screening, in a split-valence basis, with 30% exact and 70% non-collinear Slater exchange, whose spin part is scaled where a transition metal's spin would otherwise change. In tests that scaling itself lowered a state by up to 0.14 eV (2% of an ionisation energy), and which states had it isn't recorded. The shift can also miss much of a degenerate level's lowering, which matters most in small radicals of heavy metals. Adiabatic values and thresholds are for 0 K, with the same unscaled zero-point energies. Vertical ones have none. An affinity is positive where the anion lies below the neutral.", "neutrals_whose_search_was_refined_in_PBE0-D3(BJ)_in_dft": ["WF6(SMe2)", "WF6", "Me2S"]}, "checks_against_measurements": ["On 24 measured vertical ionisation energies of transition metals' compounds (d⁰ and d¹⁰ halides and oxides, metallocenes and two carbonyls), ωB97M-V is off by a mean of 0.22 eV (2.3%), which passes the limit of 5% that was set beforehand, as do its trends. It had no case like this one, so this counts as unchecked.", "On 23 measured adiabatic ionisation energies of transition metals' compounds (small oxides, carbonyls, Cp compounds and three monofluorides), ωB97M-V is off by a mean of 0.22 eV (2.9%), which passes the limit of 5% that was set beforehand, as do its trends. It had no case like this one, so this counts as unchecked.", "On 36 measured adiabatic electron affinities of transition metals' compounds (mostly oxides and carbonyls, with only two halides), ωB97M-V is off by a mean of 0.20 eV (9.8%), which passes the limit of 12% that was set beforehand, as do its trends. It had no case like this one, so this counts as unchecked.", "On 14 measured vertical detachment energies (two thirds of them of metal halides' closed-shell anions), ωB97M-V is off by a mean of 0.13 eV (2.7%), but that is too few to judge. It gave no value for 1 more. Its mean signed error is -2.0%, and its largest is 0.22 eV. Its differences between related molecules are 17% off, and 5 of the 5 that are clearly not zero have the right sign. The other methods' mean errors are PBE0-D3(BJ) 11.1% on 14, r²SCAN-D4 15.0% on 14, B2GP-PLYP-D3(BJ) 5.4% on 14, CCSD(T) 1.2% on 14.", "On 16 measured thresholds of dissociative ionisation (of halomethanes, three hydrides and three carbonyls), ωB97M-V is off by a mean of 0.25 eV (2.1%), which passes the limit of 3% that was set beforehand, as do its trends. It had no case like this one, so this counts as unchecked.", "Vertical affinities and the other thresholds have no check of their own."], "check_of_the_search": "120 of these molecules, of up to 25 atoms, were drawn at random and calculated again from other starts, with twice the search. Of 63 main-group ones, 59 kept their ionisation energies and adiabatic affinity within 0.05 eV (about 0.5% of an ionisation energy), and in 1 a value changed by over 0.2 eV or only one search found the ion. Of 57 with a transition metal, 54 kept their ionisation energies and adiabatic affinity within 0.05 eV (about 0.5% of an ionisation energy), and in none a value changed by over 0.2 eV or only one search found the ion.", "check_in_a_second_code": "Psi4 1.11 repeated ωB97M-V's single points for 56 small molecules drawn at random, from its own first guess and with no search for the electronic state. Of 99 adiabatic ionisation energies and affinities, 88 agree within 0.02 eV (about 0.2% of an ionisation energy, or 1% of an affinity), and 9 differ by over 0.1 eV. In 8 of those Psi4's total energies are the higher, as they would be if it stopped in a higher state. The median difference is 0.3 meV. ", "doubts": ["Some of these results are doubtful; see the notes after them."], "ionisation": {"vertical_ionisation_energy": {"eV": {"ωB97M-V": 10.49, "PBE0-D3(BJ)": 10.36, "r²SCAN-D4": 10.18, "B2GP-PLYP-D3(BJ)": 10.49}, "agreement": "They agree on its sign, and span 0.31 eV (3% of ωB97M-V's).", "of_which_eV": {"spin–orbit": 0.0}}, "adiabatic_ionisation_energy": {"the_ion_is": "loosely held pieces", "eV": {"ωB97M-V": 8.48, "PBE0-D3(BJ)": 8.38, "r²SCAN-D4": 8.35, "B2GP-PLYP-D3(BJ)": 8.45}, "agreement": "They agree on its sign, and span 0.13 eV (2% of ωB97M-V's).", "of_which_eV": {"zero-point": -0.1, "spin–orbit": 0.0}}, "the_ion's_relaxation_from_the_neutral's_structure_in_ωB97M-V_eV": -1.91, "the_orbital_that_is_emptied_in_ωB97M-V": {"percent_on": {"S 3p": 70, "F 2p": 10, "H 1s": 9, "W 5d": 5}, "rms_radius_Å": 1.8, "without_that_electron_it_is_a": "doublet"}, "notes": ["WF6(SMe2)⁺ has 1 stretched or broken W–S bond (3.99 Å). Without the long bond, its pieces are WF6 (Hirshfeld charge +0.09) and C2H6S (Hirshfeld charge +0.91).", "A spectrum is unlikely to show the adiabatic value, since that form is so unlike the neutral, and a barrier may lie between them."]}, "attachment": {"vertical_electron_affinity": {"eV": {"ωB97M-V": 1.9, "PBE0-D3(BJ)": 1.66, "r²SCAN-D4": 1.32, "B2GP-PLYP-D3(BJ)": 1.68}, "agreement": "They agree on its sign, and span 0.58 eV (31% of ωB97M-V's).", "of_which_eV": {"spin–orbit": 0.03}}, "adiabatic_electron_affinity": {"the_ion_is": "loosely held pieces", "eV": {"ωB97M-V": 3.33, "PBE0-D3(BJ)": 3.08, "r²SCAN-D4": 2.73, "B2GP-PLYP-D3(BJ)": 3.12}, "agreement": "They agree on its sign, and span 0.60 eV (18% of ωB97M-V's).", "of_which_eV": {"zero-point": 0.14, "spin–orbit": 0.13}}, "anion's_vertical_detachment_energy": {"the_ion_is": "loosely held pieces", "eV": {"ωB97M-V": 3.89, "PBE0-D3(BJ)": 3.66, "r²SCAN-D4": 3.16, "B2GP-PLYP-D3(BJ)": 3.61}, "agreement": "They agree on its sign, and span 0.73 eV (19% of ωB97M-V's)."}, "the_ion's_relaxation_from_the_neutral's_structure_in_ωB97M-V_eV": -1.19, "the_extra_electron's_orbital_in_the_relaxed_anion_in_ωB97M-V": {"percent_on": {"W 5d": 66, "F 2p": 28, "beyond the free atoms' filled and partly filled shells": 7}, "rms_radius_Å": 1.3, "without_that_electron_it_is_a": "singlet"}, "notes": ["WF6(SMe2)⁻ has 1 stretched or broken W–S bond (5.19 Å). Without the long bond, its pieces are WF6 (Hirshfeld charge -0.89) and C2H6S (Hirshfeld charge -0.11).", "A spectrum is unlikely to show the adiabatic value, since that form is so unlike the neutral, and a barrier may lie between them.", "In the search's def2-SVP, the lowest form with the neutral's bonds is a doublet 0.5 eV higher, which may not be a minimum."]}, "breaking": {"a_threshold_is": "The least energy that an electron has to bring, for two parts at rest in their lowest forms. An ion can appear later than that, since no barrier or rate of breaking is calculated, and attachment happens only at the molecule's resonances, which aren't calculated either. A negative threshold means that the step gives out energy. To break a bond into neutrals or an ion pair, an electron usually has to excite the molecule first, which can take several eV more than the energy given. Only the breaks that are listed were calculated, and another, such as one within a ligand or the loss of H2 or HX, may need less.", "breaks": [{"parts": [{"species": "WF5(SMe2)", "name": "(dimethyl sulfide)pentafluorotungsten", "spins": {"WF5(SMe2)": "doublet", "WF5(SMe2)⁺": "singlet", "WF5(SMe2)⁻": "triplet"}, "in_ωB97M-V_eV": {"adiabatic ionisation energy": 8.05, "adiabatic electron affinity": 1.96}}, {"species": "F", "name": "fluorine atom", "spins": {"F": "doublet", "F⁺": "triplet", "F⁻": "singlet"}, "in_ωB97M-V_eV": {"adiabatic ionisation energy": 17.43, "adiabatic electron affinity": 3.34}}], "thresholds": [{"bond dissociation energy at 0 K": "WF6(SMe2) → WF5(SMe2) + F", "eV": {"ωB97M-V": 3.78, "PBE0-D3(BJ)": 3.83, "r²SCAN-D4": 4.3, "B2GP-PLYP-D3(BJ)": 3.87}, "agreement": "They agree on its sign, and span 0.52 eV (14% of ωB97M-V's).", "of_which_eV": {"zero-point": -0.12, "spin–orbit": -0.07}}, {"dissociative ionisation": "e⁻ + WF6(SMe2) → WF5(SMe2)⁺ + F + 2 e⁻", "eV": {"ωB97M-V": 11.83, "PBE0-D3(BJ)": 11.66, "r²SCAN-D4": 11.84, "B2GP-PLYP-D3(BJ)": 11.69}, "agreement": "They agree on its sign, and span 0.18 eV (2% of ωB97M-V's).", "of_which_eV": {"zero-point": -0.08, "spin–orbit": -0.02}, "dissociation_energy_of_WF6(SMe2)⁺_into_these_in_ωB97M-V_eV": 3.35}, {"dissociative ionisation": "e⁻ + WF6(SMe2) → WF5(SMe2) + F⁺ + 2 e⁻", "eV": {"ωB97M-V": 21.21, "PBE0-D3(BJ)": 21.26, "r²SCAN-D4": 21.82, "B2GP-PLYP-D3(BJ)": 21.23}, "agreement": "They agree on its sign, and span 0.61 eV (3% of ωB97M-V's).", "of_which_eV": {"zero-point": -0.12, "spin–orbit": -0.07}, "dissociation_energy_of_WF6(SMe2)⁺_into_these_in_ωB97M-V_eV": 12.73}, {"dissociative attachment": "e⁻ + WF6(SMe2) → WF5(SMe2)⁻ + F", "eV": {"ωB97M-V": 1.83, "PBE0-D3(BJ)": 2.03, "r²SCAN-D4": 2.65, "B2GP-PLYP-D3(BJ)": 2.04}, "agreement": "They agree on its sign, and span 0.82 eV (45% of ωB97M-V's).", "of_which_eV": {"zero-point": -0.16, "spin–orbit": -0.06}, "dissociation_energy_of_WF6(SMe2)⁻_into_these_in_ωB97M-V_eV": 5.16}, {"dissociative attachment": "e⁻ + WF6(SMe2) → WF5(SMe2) + F⁻", "eV": {"ωB97M-V": 0.45, "PBE0-D3(BJ)": 0.61, "r²SCAN-D4": 1.01, "B2GP-PLYP-D3(BJ)": 0.51}, "agreement": "They agree on its sign, and span 0.56 eV (124% of ωB97M-V's).", "of_which_eV": {"zero-point": -0.12, "spin–orbit": -0.07}, "dissociation_energy_of_WF6(SMe2)⁻_into_these_in_ωB97M-V_eV": 3.78}, {"ion pair": "e⁻ + WF6(SMe2) → WF5(SMe2)⁺ + F⁻ + e⁻", "eV": {"ωB97M-V": 8.5, "PBE0-D3(BJ)": 8.44, "r²SCAN-D4": 8.56, "B2GP-PLYP-D3(BJ)": 8.34}, "agreement": "They agree on its sign, and span 0.22 eV (3% of ωB97M-V's).", "of_which_eV": {"zero-point": -0.08, "spin–orbit": -0.02}}]}, {"parts": [{"species": "WF6", "name": "tungsten hexafluoride", "spins": {"WF6": "singlet", "WF6⁺": "doublet", "WF6⁻": "doublet"}, "in_ωB97M-V_eV": {"adiabatic ionisation energy": 13.79, "adiabatic electron affinity": 3.2}}, {"species": "Me2S", "name": "dimethyl sulfide", "spins": {"Me2S": "singlet", "Me2S⁺": "doublet"}, "in_ωB97M-V_eV": {"adiabatic ionisation energy": 8.57}, "notes": ["No form of Me2S⁻ was found that holds its electron and lies less than 1 eV above Me2S, in ωB97X-D3(BJ) and without zero-point energy."]}], "thresholds": [{"bond dissociation energy at 0 K": "WF6(SMe2) → WF6 + Me2S", "eV": {"ωB97M-V": 0.15, "PBE0-D3(BJ)": 0.18, "r²SCAN-D4": 0.21, "B2GP-PLYP-D3(BJ)": 0.19}, "agreement": "They agree on its sign, and span 0.06 eV (40% of ωB97M-V's).", "of_which_eV": {"zero-point": -0.09, "spin–orbit": -0.02}}, {"dissociative ionisation": "e⁻ + WF6(SMe2) → WF6⁺ + Me2S + 2 e⁻", "eV": {"ωB97M-V": 13.94, "PBE0-D3(BJ)": 13.87, "r²SCAN-D4": 13.95, "B2GP-PLYP-D3(BJ)": 13.99}, "agreement": "They agree on its sign, and span 0.12 eV (1% of ωB97M-V's).", "of_which_eV": {"zero-point": -0.11, "spin–orbit": -0.05}, "dissociation_energy_of_WF6(SMe2)⁺_into_these_in_ωB97M-V_eV": 5.46}, {"dissociative ionisation": "e⁻ + WF6(SMe2) → WF6 + Me2S⁺ + 2 e⁻", "eV": {"ωB97M-V": 8.72, "PBE0-D3(BJ)": 8.61, "r²SCAN-D4": 8.59, "B2GP-PLYP-D3(BJ)": 8.71}, "agreement": "They agree on its sign, and span 0.13 eV (1% of ωB97M-V's).", "of_which_eV": {"zero-point": -0.13, "spin–orbit": -0.02}, "dissociation_energy_of_WF6(SMe2)⁺_into_these_in_ωB97M-V_eV": 0.24}, {"dissociative attachment": "e⁻ + WF6(SMe2) → WF6⁻ + Me2S", "eV": {"ωB97M-V": -3.05, "PBE0-D3(BJ)": -2.8, "r²SCAN-D4": -2.45, "B2GP-PLYP-D3(BJ)": -2.83}, "agreement": "They agree on its sign, and span 0.60 eV (20% of ωB97M-V's).", "of_which_eV": {"zero-point": -0.18, "spin–orbit": -0.14}, "dissociation_energy_of_WF6(SMe2)⁻_into_these_in_ωB97M-V_eV": 0.28}, {"ion pair": "e⁻ + WF6(SMe2) → WF6⁻ + Me2S⁺ + e⁻", "eV": {"ωB97M-V": 5.52, "PBE0-D3(BJ)": 5.64, "r²SCAN-D4": 5.93, "B2GP-PLYP-D3(BJ)": 5.69}, "agreement": "They agree on its sign, and span 0.41 eV (7% of ωB97M-V's).", "of_which_eV": {"zero-point": -0.23, "spin–orbit": -0.14}}]}], "notes": ["In ωB97M-V the lowest dissociative ionisation here is e⁻ + WF6(SMe2) → WF6 + Me2S⁺ + 2 e⁻, at 8.72 eV. It's the lowest in the other methods too.", "In ωB97M-V the lowest dissociative attachment here is e⁻ + WF6(SMe2) → WF6⁻ + Me2S, at -3.05 eV. It's the lowest in the other methods too."]}, "structures": [{"species": "WF6(SMe2)", "spin": "singlet", "in_ωB97X-D3(BJ)": {"parts": [{"part": "W", "count": 1, "Hirshfeld_charge_e": 0.88}, {"part": "F", "count": 3, "distances_Å": {"W–F": 1.875}, "Hirshfeld_charge_e": -0.2}, {"part": "F", "count": 3, "distances_Å": {"W–F": 1.858}, "Hirshfeld_charge_e": -0.2}, {"part": "SMe2", "count": 1, "distances_Å": {"W–S": 2.669}, "Hirshfeld_charge_e": 0.31}], "angles_degrees": {"F–W–F": [77, 79, 80, 91, 92, 125, 126, 131, 146, 150], "F–W–S": [72, 74, 75, 141, 142]}, "zero_point_energy_eV": 2.566, "atoms_Å": "W 0.000 0.000 0.000; F 0.802 1.695 0.016; F -1.160 0.504 -1.383; F -1.252 0.984 0.958; F -0.455 -1.135 1.398; F 1.702 -0.457 0.592; F -0.148 -1.638 -0.897; C 0.770 -0.819 -3.410; S 1.562 0.182 -2.157; C 1.225 1.816 -2.808; H 1.246 -0.608 -4.377; H -0.305 -0.598 -3.445; H 0.924 -1.871 -3.142; H 1.656 2.546 -2.112; H 0.141 1.974 -2.893; H 1.710 1.907 -3.789"}}, {"species": "WF6(SMe2)⁺", "spin": "doublet", "⟨S²⟩_in_ωB97M-V": 0.75, "starts_relaxed": {"by the learned potential": 22, "by DFT": 3}, "in_ωB97X-D3(BJ)": {"parts": [{"part": "W", "count": 1, "Hirshfeld_charge_e": 1.01, "Hirshfeld_spin": 0.01}, {"part": "F", "count": 3, "distances_Å": {"W–F": 1.862}, "Hirshfeld_charge_e": -0.19, "Hirshfeld_spin": 0.0}, {"part": "F", "count": 3, "distances_Å": {"W–F": 1.815}, "Hirshfeld_charge_e": -0.12, "Hirshfeld_spin": 0.0}, {"part": "SMe2", "count": 1, "distances_Å": {"W–S": 3.994}, "Hirshfeld_charge_e": 0.91, "Hirshfeld_spin": 0.98}], "angles_degrees": {"F–W–F": [86, 87, 90, 91, 92, 93, 175, 176], "F–W–S": [48, 49, 60, 115, 127, 128]}, "zero_point_energy_eV": 2.468, "atoms_Å": "W 0.000 0.000 0.000; F 0.408 0.656 1.694; F -1.295 1.258 -0.184; F 1.405 -1.186 0.260; F 1.268 1.198 -0.635; F -1.155 -1.193 0.732; F -0.254 -0.644 -1.676; C 3.392 2.206 1.498; S 3.819 0.559 1.027; C 3.539 -0.369 2.503; H 2.365 2.209 1.899; H 4.095 2.541 2.279; H 3.468 2.842 0.606; H 3.740 -1.425 2.281; H 4.218 0.004 3.289; H 2.493 -0.225 2.821"}}, {"species": "WF6(SMe2)⁻", "spin": "doublet", "⟨S²⟩_in_ωB97M-V": 0.75, "starts_relaxed": {"by the learned potential": 22, "by DFT": 3}, "in_ωB97X-D3(BJ)": {"parts": [{"part": "W", "count": 1, "Hirshfeld_charge_e": 0.7, "Hirshfeld_spin": 0.78}, {"part": "F", "count": 2, "distances_Å": {"W–F": 1.87}, "Hirshfeld_charge_e": -0.24, "Hirshfeld_spin": 0.0}, {"part": "F", "count": 2, "distances_Å": {"W–F": 1.925}, "Hirshfeld_charge_e": -0.27, "Hirshfeld_spin": 0.05}, {"part": "F", "count": 2, "distances_Å": {"W–F": 1.912}, "Hirshfeld_charge_e": -0.29, "Hirshfeld_spin": 0.05}, {"part": "SMe2", "count": 1, "distances_Å": {"W–S": 5.188}, "Hirshfeld_charge_e": -0.11, "Hirshfeld_spin": 0.0}], "angles_degrees": {"F–W–F": [88, 89, 91, 92, 179, 180], "F–W–S": [48, 74, 105, 132]}, "zero_point_energy_eV": 2.43, "atoms_Å": "W 0.000 0.000 0.000; F 0.233 1.855 0.044; F -0.227 -1.860 -0.002; F 1.535 -0.165 1.150; F 1.147 -0.182 -1.520; F -1.159 0.169 1.527; F -1.525 0.159 -1.145; C 0.212 -2.335 3.368; S 0.499 -1.506 4.940; C 0.590 0.195 4.360; H 1.041 -2.152 2.672; H 0.134 -3.412 3.575; H -0.719 -1.981 2.904; H 0.769 0.831 5.240; H 1.410 0.317 3.639; H -0.348 0.490 3.871"}}], "notes_on_the_results": {"doubts": ["The methods disagree on the spin of WF5(SMe2)⁻: the singlet is lower in ωB97M-V, PBE0-D3(BJ), r²SCAN-D4 and B2GP-PLYP-D3(BJ), by up to 0.69 eV. The relaxed WF5(SMe2)⁻ is taken as the triplet in every method.", "The methods disagree on the form of WF5(SMe2)⁻: another is lower in PBE0-D3(BJ), r²SCAN-D4 and B2GP-PLYP-D3(BJ), by up to 0.60 eV.", "The run of WF6(SMe2) at the anion's structure with spin–orbit coupling didn't converge in its own spin, so its values lack that shift."]}, "run_times": ["ωB97X-D3(BJ) relaxations of a neutral species, with its vibrations, and its single points in four functionals and with spin–orbit coupling, and its ions at that structure, its Hartree–Fock orbitals and its dipole in small fields, in PySCF (16 atoms): 1,521 s on 16 vCPUs (AMD EPYC).", "search over the ions' shapes, conformers and spins, with the learned potential OrbMol-v2, 4 runs (7 to 16 atoms): 30 to 93 s each on 4 vCPUs (AMD EPYC).", "ωB97X-D3(BJ) relaxations of a cation, with its vibrations, and its single points in four functionals and with spin–orbit coupling, in PySCF (16 atoms): 1,864 s on 16 vCPUs (Intel Xeon).", "ωB97X-D3(BJ) relaxations of an anion, with its vibrations, and its single points in four functionals and with spin–orbit coupling, in PySCF (16 atoms): 2,375 s on 16 vCPUs (AMD EPYC).", "search over shapes, conformers and spins, with the learned potential OrbMol-v2 (15 atoms): 66 s on 4 vCPUs (AMD EPYC).", "ωB97X-D3(BJ) relaxations of a neutral species, with its vibrations, and its single points in four functionals and with spin–orbit coupling, and its ions at that structure, its Hartree–Fock orbitals and its dipole in small fields, in PySCF, 2 runs (7 to 15 atoms): 1,383 to 2,473 s each on 8 vCPUs (AMD EPYC).", "ωB97X-D3(BJ) relaxations of a cation, with its vibrations, and its single points in four functionals and with spin–orbit coupling, in PySCF, 2 runs (7 to 15 atoms): 880 to 1,088 s each on 8 vCPUs (AMD EPYC).", "ωB97X-D3(BJ) relaxations of an anion, with its vibrations, and its single points in four functionals and with spin–orbit coupling, in PySCF, 3 runs (7 to 15 atoms): 861 to 2,734 s each on 8 vCPUs (AMD EPYC).", "ωB97X-D3(BJ) relaxations of a neutral species, with its vibrations, and its single points in four functionals and with spin–orbit coupling, and its ions at that structure, its Hartree–Fock orbitals and its dipole in small fields, in PySCF, 2 runs (1 to 9 atoms): 14 to 157 s each on 4 vCPUs (AMD EPYC).", "ωB97X-D3(BJ) relaxations of a cation, with its vibrations, and its single points in four functionals and with spin–orbit coupling, in PySCF, 2 runs (1 to 9 atoms): 10 to 149 s each on 4 vCPUs (AMD EPYC).", "ωB97X-D3(BJ) relaxations of an anion, with its vibrations, and its single points in four functionals and with spin–orbit coupling, in PySCF (1 atoms): 13 s on 4 vCPUs (AMD EPYC).", "ωB97X-D3(BJ) relaxations of an anion, in PySCF (9 atoms): 109 s on 4 vCPUs (AMD EPYC)."]}